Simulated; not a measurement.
{"formula": "MgCo3P2", "space_group": "C2/m", "property": "electric field gradients and quadrupole couplings", "method": {"name": "r²SCAN", "program": "dft", "known_error": "In our tests on 74 crystals, 83 quadrupole couplings of various elements lay typically 10% from the measured ones, and within 25% four times in five, though small ones can be far off."}, "notes": ["The gradients are for atoms at rest. Vzz is the tensor's principal value of largest size. A coupling is the size of eQVzz/h, for the isotope's tabulated quadrupole moment Q (Stone, IAEA, INDC(NDS)-0833, 2021). A site's number counts its element's sites in the structure's order.", "The remaining notes are on the crystal's structure and ground state.", "r²SCAN puts the magnetic metals Cr, Fe and Co too low in energy beside many of their compounds, so one that has been made can seem unstable, most of all where that element is among its competing phases."], "caution": "Some of these results are doubtful; see the notes after them.", "values": {"sites": {"Mg1": {"Vzz_1e21_V_per_m2": -1.64, "asymmetry": 0.71, "isotope": "25Mg", "quadrupole_coupling_size_MHz": 7.9, "highest_NQR_line_MHz": 2.19}, "Mg2": {"Vzz_1e21_V_per_m2": -0.66, "asymmetry": 0.1, "isotope": "25Mg", "quadrupole_coupling_size_MHz": 3.16, "highest_NQR_line_MHz": 0.945}, "Co1": {"Vzz_1e21_V_per_m2": 2.18, "asymmetry": 0.09, "Vzz_axis": "at 90° to its shortest bond (to P)", "isotope": "59Co", "quadrupole_coupling_size_MHz": 22.2, "highest_NQR_line_MHz": 4.75}, "Co2": {"Vzz_1e21_V_per_m2": -0.96, "asymmetry": 0.05, "Vzz_axis": "at 89° to its shortest bond (to P)", "isotope": "59Co", "quadrupole_coupling_size_MHz": 9.76, "highest_NQR_line_MHz": 2.09}, "Co3": {"Vzz_1e21_V_per_m2": -1.7, "asymmetry": 0.53, "Vzz_axis": "at 20° to its shortest bond (to P)", "isotope": "59Co", "quadrupole_coupling_size_MHz": 17.3, "highest_NQR_line_MHz": 3.6}, "Co4": {"Vzz_1e21_V_per_m2": 2.74, "asymmetry": 0.85, "Vzz_axis": "towards a neighbouring P", "isotope": "59Co", "quadrupole_coupling_size_MHz": 27.8, "highest_NQR_line_MHz": 5.5}, "Co5": {"Vzz_1e21_V_per_m2": -3.77, "asymmetry": 0.21, "Vzz_axis": "along c (towards a neighbouring P)", "isotope": "59Co", "quadrupole_coupling_size_MHz": 38.3, "highest_NQR_line_MHz": 8.16}, "P1": {"Vzz_1e21_V_per_m2": 2.91, "asymmetry": 0.43}, "P2": {"Vzz_1e21_V_per_m2": -2.63, "asymmetry": 0.97}, "P3": {"Vzz_1e21_V_per_m2": 4.83, "asymmetry": 0.11}}}, "structure": {"cell": {"a": 14.462, "b": 3.542, "c": 8.818, "beta": 107.47}, "sites": [["Mg", "2a", 0, 0, 0], ["Mg", "4i", 0.1577, 0, 0.6995], ["Co", "2d", 0, 0.5, 0.5], ["Co", "4i", 0.0365, 0, 0.3236], ["Co", "4i", 0.2166, 0, 0.3948], ["Co", "4i", 0.3179, 0, 0.0359], ["Co", "4i", 0.3788, 0, 0.7953], ["P", "4i", 0.1944, 0, 0.1318], ["P", "4i", 0.362, 0, 0.5455], ["P", "4i", 0.4593, 0, 0.2148]], "relaxed_in": "r²SCAN", "starting_structure": "a calculated one from the Alexandria database"}, "ground_state": {"method": "r²SCAN", "program": "dft", "energy_above_hull_meV_per_atom": 64, "magnetic_order": "none"}, "notes_on_the_results": {"notes": ["By Löwdin's projections, Co1's d orbitals hold 8.04 electrons, and dxy + dx²−y² − (dxz + dyz)/2 − dz² is −0.03, with z along the axis of Vzz; Co4's d orbitals hold 8.08 electrons, and dxy + dx²−y² − (dxz + dyz)/2 − dz² is +0.11, with z along the axis of Vzz; Co5's d orbitals hold 8.07 electrons, and dxy + dx²−y² − (dxz + dyz)/2 − dz² is −0.02, with z along the axis of Vzz. These counts move charge from anions to cations, so they compare only between sites with like neighbours, and to about 0.03 electron. A positive imbalance makes Vzz more positive, but uneven p orbitals, which aren't counted, often outweigh it.", "At Mg1, Mg2, P1, P2 and P3, a coarser mesh of k-points may change the gradient by up to a quarter, or by 0.04 × 10²¹ V/m² where it is small.", "Where the asymmetry is near 1, Vzz's sign and axis say little."]}, "run_times": {"this_property": ["r²SCAN single point with electric field gradients, 2 runs (18 atoms): 41 s (972 k-points) and 51 s (480 k-points) on 16 vCPUs.", "r²SCAN single point (18 atoms, 480 k-points): 65 s on 16 vCPUs (Intel Xeon).", "Together these used 42 vCPU-minutes."]}}